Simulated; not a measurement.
{"formula": "SrCa2MoO6", "space_group": "P2_1/c", "property": "relaxed structure and formation energy", "method": {"name": "r²SCAN", "program": "dft", "known_error": "On oxides and halides in our tests, it missed measured formation enthalpies by 0.07 eV per atom and volumes by 1% on average. Its competing phases and elements may have used any of our builds. Put on one zero, their energies agreed within 0.13 meV per atom in nine of ten, but about one magnetic run in fifty ended in another state."}, "notes": ["A learned potential took the relaxation's first steps, and DFT finished it. No distortion of lower symmetry was looked for, except any that an order of spins or orbitals brings, so the crystal may be unstable against one.", "The hull is built from a list of measured and predicted phases of these elements, in the same method. Most of those were relaxed by a learned potential and then loosely by DFT, which in a few left the potential's cell as it was.", "In our tests the cohesive energies of 22 transition metals missed by 0.4 eV per atom on average, and a compound carries its elements' errors in proportion.", "A label such as O1 counts that element's sites, in the structure's order.", "The formation energy is relative to fcc Sr (ferromagnetic in r²SCAN, unlike the real metal; the moments lower that metal by about 8 meV per Sr atom), fcc Ca, bcc Mo and O₂ molecules.", "Our list of phases has no other structure of this formula, so none was compared.", "The gap in r²SCAN is typically 20 to 30% too narrow, by our tests."], "values": {"formation_energy_eV_per_atom": -2.866, "energy_above_hull_meV_per_atom": 84, "cohesive_energy_eV_per_atom": 5.73, "band_gap_eV": 2.69, "gap_is_direct": false, "least_direct_gap_eV": 2.98, "density_g_per_cm3": 4.38, "volume_Å3_per_atom": 13.62, "magnetic_order": "none", "dimensions_of_bonding": 3, "is_polar": false, "nearest_neighbours_Å": {"Mo–O": 1.9, "Ca–O": 2.3, "Sr–O": 2.38}, "neighbours": {"Sr": "6 O (2 at 2.38, 2 at 2.50 and 2 at 2.53 Å) [SrO₆ octahedron, angles 78 to 102°]", "Ca": "7 O (6 at 2.30 to 2.56 and 1 at 3.00 Å) [1 more O at 3.33 Å]", "Mo": "6 O (2 at 1.90, 2 at 1.93 and 2 at 1.95 Å) [MoO₆ octahedron]", "O1": "1 Mo at 1.90 Å, 3 Ca (1 at 2.30, 1 at 2.56 and 1 at 3.00 Å) and 1 Sr at 2.38 Å", "O2": "1 Mo at 1.95 Å, 2 Ca at 2.37 and 2.53 Å and 1 Sr at 2.53 Å", "O3": "1 Mo at 1.93 Å, 2 Ca at 2.31 and 2.35 Å and 1 Sr at 2.50 Å"}, "shortest_distances_of_other_pairs_Å": {"Sr–Ca": 3.28, "Ca–Mo": 3.34, "Ca–Ca": 3.78}, "lowest_mixture_of_other_formulas": [{"formula": "SrMoO4", "space_group": "I4_1/a", "share_of_atoms": 0.6, "formation_energy_eV_per_atom": -2.772, "structure_is_from": "the Materials Project"}, {"formula": "CaO", "space_group": "Fm-3m", "share_of_atoms": 0.4, "formation_energy_eV_per_atom": -3.219, "structure_is_from": "the Materials Project"}], "energy_above_that_mixture_meV_per_atom": 84}, "structure": {"cell": {"a": 5.567, "b": 6.001, "c": 9.801, "beta": 123.67}, "sites": [["Sr", "2a", 0, 0, 0], ["Ca", "4e", 0.2177, 0.05, 0.7287], ["Mo", "2d", 0.5, 0, 0.5], ["O", "4e", 0.1728, 0.1587, 0.4628], ["O", "4e", 0.2546, 0.7384, 0.4053], ["O", "4e", 0.41, 0.0877, 0.2866]], "relaxed_in": "r²SCAN", "before_relaxation": {"source": "a calculated one from the Alexandria database", "space_group": "P2_1/c", "cell": {"a": 5.641, "b": 6.058, "c": 9.957, "beta": 123.71}, "sites": [["Sr", "2a", 0, 0, 0], ["Ca", "4e", 0.2185, 0.0471, 0.7273], ["Mo", "2d", 0.5, 0, 0.5], ["O", "4e", 0.1716, 0.1589, 0.4636], ["O", "4e", 0.2538, 0.7367, 0.4052], ["O", "4e", 0.408, 0.089, 0.2858]]}}, "notes_on_the_results": {"notes": ["Through its 6 O, Sr shares faces with 2 Ca, edges with 2 Ca, and corners with 4 Ca and 6 Mo. Through its 7 O, Ca shares a face with 1 Sr, edges with 1 Sr, 3 Ca and 3 Mo, and corners with 2 Sr, 4 Ca and 1 Mo. Through its 6 O, Mo shares edges with 6 Ca, and corners with 6 Sr and 2 Ca.", "No moments survive from a start with parallel spins.", "The band gap is indirect, from the zone-boundary point k = (0.5, 0, 0) to Γ. The least direct gap lies at a point near k = (0.02, 0.13, 0.15). Here k is in the reciprocal axes of the conventional cell."]}, "run_times": {"relaxation_and_ground_state": ["The learned potential PET-MAD, first guess at the structure, which DFT may not use (20 atoms): 13 s on 4 vCPUs (AMD EPYC).", "r²SCAN single point (20 atoms, 36 k-points, spin-polarised): 19 s on 4 vCPUs (AMD EPYC).", "r²SCAN single point (20 atoms, 140 k-points): 6 s on 16 vCPUs (AMD EPYC).", "r²SCAN relaxation (20 atoms, 36 k-points, 5 steps): 11 s on 16 vCPUs (AMD EPYC).", "r²SCAN single point with band energies, 3 runs (20 atoms, 36 k-points): from 11 s (bands at 84 k-points) to 14 s (bands at 97 k-points) on 16 vCPUs (AMD EPYC), summing to 36 s.", "r²SCAN single point with band energies (20 atoms, 36 k-points, bands at 15 k-points): 17 s on 4 vCPUs (AMD EPYC).", "Together these used 17 vCPU-minutes."]}}